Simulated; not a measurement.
{"material": "amorphous SiO₂/largely crystalline HfO₂ with an oxide layer of 75% Nb and 25% Al", "family": "dipole layers between amorphous silica and largely crystalline hafnia", "design": {"dopant": "Nb", "codopant": "Al", "share": 25}, "added_cations_1e14_per_cm2": {"Al": 1.81, "Nb": 5.44}, "method": "Learned potentials made this structure. NEP89 quenched the two films, and PET-MAD relaxed them, and then, with every mass set to 25 u, melted the middle of the stack at 5000 K, held it at 3200 K for 4.5 ps, cooled it to 1400 K in 9 ps and then to 100 K, and relaxed it. r²SCAN at 500 eV (PAW, Γ point, dipole correction) then relaxed it for up to 12 steps, towards 0.12 eV/Å. Atoms tagged 0 stayed where the potentials put them, and those tagged 2 moved as one body. The undoped stacks' and crystalline oxides' values were calculated beforehand in the DFT code, with the same PAW files. A threshold shift is the vacuum step of a blank, which is the same stack with a layer of HfO₂, less this stack's.", "check_against_measurements": "This method missed its check: for six elements, differences between mean shifts were 0.32 V off, where 0.25 was allowed and predicting no change gives 0.44. That supports a large change's direction, and not its size. The other quantities are unchecked. Measured with Al alone, in other stacks: +40 mV for each 10¹⁴/cm² (Suarez-Segovia et al., IEEE Electron Device Letters), and +0.12 V for 0.56 nm of its oxide (Zheng et al., IEEE Transactions on Electron Devices, 2022). No measured shift was compared for Nb.", "limits": "There is no silicon channel, gate metal or fixed charge, and the layer was put at the interface by hand. The potentials have no explicit long-range electrostatics. PET-MAD's energies favour large dipoles more than r²SCAN's do, so it probably exaggerates differences between layers. The slab's free faces can set its gap. The melt's height is fixed by an assumed volume for each oxide, which the added thickness mostly repeats.", "note": "This is one small glass. Its step scatters from glass to glass by 0.6 to 1.2 V, depending on the layer, so only the mean of many is a prediction. A state's shares are as the DFT code divides it among the atoms, and another division would give other shares.", "zero_of_the_shifts": "The blank only adds HfO₂ to HfO₂, which should shift nothing, yet its vacuum step lies 0.26 ± 0.05 V from that of the stack with no layer, for an unknown cause. So the zero of these shifts is unsure by about that much, and those from the blank were mostly more negative than the measured ones. This layer's mean shift is negative from the blank and positive from the stack with no layer, so the calculation doesn't show which way it moves a threshold.", "threshold_shift_of_all_cells_V": {"mean": -0.023, "standard_error": 0.067, "cells": 127, "mean_from_the_stack_with_no_layer": 0.238}, "r2SCAN": {"vacuum_step_hafnia_less_silica_eV": -1.01, "slab_gap_eV": 3.011, "highest_filled_state_shares": {"O": 0.96, "Si": 0.0, "Hf": 0.04, "Nb": 0.0, "Al": 0.0}, "lowest_empty_state_shares": {"O": 0.31, "Si": 0.01, "Hf": 0.02, "Nb": 0.66, "Al": 0.0}, "threshold_shift_V": -0.651, "largest_force_left_eV_per_angstrom": 0.118, "dopants": {"Al": {"effective_coordination_number": 3.97, "oxygen_bond_angstrom": 1.777, "share_of_its_oxygens_on_Si": 0.14, "share_of_its_oxygens_on_Hf": 0.71}, "Nb": {"effective_coordination_number": 4.37, "oxygen_bond_angstrom": 1.905, "share_of_its_oxygens_on_Si": 0.15, "share_of_its_oxygens_on_Hf": 0.65}}, "Si_O_Si_bridges": 45, "oxygens_on_one_Si": 6, "O_O_bonds": 0}, "structure_from_the_learned_potentials": {"cell_angstrom": [10.5, 10.5, 29.0], "elements": "O O O O O O Si O O O O Si O Si O O O O O O Si Si O O O Si O O Si Si O O Si O O O Si Si O O O Si O Si O Si O O O O O Si Si Si O O Si Si O Si O Si O Si O O O Si O O O Si O Hf Hf O O Hf O Hf Hf O O Hf O O Hf O O O O O Hf Hf Hf O O O O O O Hf O Hf O O O Hf O Hf O Hf Hf Hf O O Hf O O O O O O Hf O O O O O O O O Hf O O O Hf Hf O O Hf Hf O O O O O O Nb Nb O O O O O Al Nb O O O Al Nb O Nb O O O Nb O O", "tags": "01110010100100101010101110010100001011001011010001100111001001001101110112221122112222222111111122212222122211122111112121111222112112212122211111111111111111111111111111", "positions_angstrom": [[5.513, 0.102, 5.314], [9.6, 0.552, 9.477], [0.9, 5.794, 13.012], [6.674, 7.167, 9.886], [1.048, 9.253, 6.077], [4.401, 6.578, 8.202], [4.326, 3.742, 9.404], [0.268, 1.223, 5.272], [5.687, 1.231, 12.344], [9.171, 1.807, 7.259], [7.974, 6.078, 5.144], [4.878, 2.587, 12.077], [6.774, 4.021, 6.123], [9.333, 6.546, 7.886], [8.091, 0.59, 11.658], [2.059, 8.61, 8.391], [8.767, 8.808, 10.634], [5.366, 3.629, 8.204], [9.266, 6.578, 9.486], [2.837, 3.448, 8.764], [5.305, 7.59, 9.115], [8.251, 4.642, 5.923], [4.642, 5.124, 10.258], [8.218, 6.47, 11.892], [9.63, 4.916, 15.108], [6.03, 10.327, 8.328], [4.247, 4.987, 6.16], [6.25, 0.186, 9.879], [10.263, 1.562, 8.411], [2.562, 8.36, 9.941], [8.074, 7.434, 7.331], [4.642, 2.486, 5.905], [9.298, 1.867, 5.639], [9.106, 3.44, 5.201], [0.094, 0.006, 11.798], [2.879, 0.58, 5.813], [6.554, 0.177, 11.472], [1.831, 5.786, 11.716], [4.71, 0.629, 7.787], [7.489, 8.835, 5.218], [2.406, 0.352, 12.923], [4.408, 0.924, 6.197], [1.852, 7.14, 10.785], [1.628, 0.432, 11.5], [7.22, 0.104, 7.274], [4.834, 5.382, 11.862], [5.75, 8.758, 8.091], [9.016, 5.047, 7.312], [2.831, 7.26, 6.257], [1.777, 1.884, 10.804], [2.275, 9.798, 10.579], [1.318, 0.357, 6.193], [1.547, 7.996, 6.983], [1.601, 3.205, 9.856], [3.307, 5.485, 12.396], [1.484, 4.533, 10.753], [7.268, 7.373, 5.898], [4.265, 6.544, 6.58], [6.301, 9.198, 12.068], [5.257, 3.793, 6.592], [1.049, 0.831, 7.73], [5.531, 8.18, 13.036], [5.643, 7.14, 5.938], [7.098, 10.354, 5.662], [4.505, 2.568, 10.512], [4.173, 8.14, 10.139], [0.276, 7.023, 7.266], [9.283, 10.328, 10.88], [1.855, 1.977, 16.805], [0.23, 2.967, 9.048], [8.124, 0.929, 5.0], [8.202, 7.278, 10.505], [9.241, 10.181, 20.349], [0.378, 1.931, 23.569], [0.378, 7.186, 23.567], [5.631, 3.084, 23.99], [3.604, 2.682, 13.089], [1.732, 3.737, 17.638], [9.132, 8.336, 23.992], [9.129, 9.771, 22.463], [9.683, 8.987, 18.576], [7.835, 5.824, 18.746], [2.123, 8.334, 23.993], [7.378, 7.187, 23.572], [7.378, 0.682, 21.982], [3.877, 0.682, 21.98], [2.128, 4.52, 22.47], [5.628, 8.335, 24.0], [9.128, 5.893, 23.94], [5.819, 4.567, 20.103], [7.2, 5.753, 15.315], [9.345, 7.181, 14.093], [1.917, 0.061, 17.33], [8.701, 5.472, 16.842], [3.722, 9.23, 19.643], [5.882, 0.624, 16.327], [7.382, 3.408, 22.176], [3.878, 5.933, 21.985], [0.381, 5.925, 21.988], [3.704, 0.438, 18.394], [0.38, 3.399, 22.178], [3.878, 7.184, 23.572], [5.625, 0.644, 23.937], [2.127, 9.769, 22.462], [0.372, 0.317, 18.639], [0.378, 8.649, 22.169], [2.131, 5.892, 23.942], [5.63, 4.524, 22.466], [8.931, 7.621, 16.89], [10.472, 1.505, 20.13], [8.577, 2.112, 19.852], [5.628, 9.772, 22.468], [9.132, 4.522, 22.469], [6.463, 7.225, 18.954], [3.682, 3.478, 18.421], [9.143, 4.516, 20.355], [4.791, 1.914, 17.703], [8.023, 10.394, 17.753], [2.126, 3.081, 23.998], [8.412, 3.912, 13.017], [3.878, 3.407, 22.181], [5.272, 5.902, 17.691], [2.163, 5.028, 20.322], [3.959, 5.347, 19.384], [2.544, 5.771, 17.874], [9.127, 0.641, 23.936], [3.879, 8.655, 22.183], [0.378, 0.675, 21.984], [6.13, 8.272, 17.198], [1.886, 4.345, 15.389], [7.377, 5.934, 21.988], [0.34, 9.352, 16.768], [7.346, 0.307, 19.794], [9.128, 3.083, 23.995], [5.626, 5.893, 23.94], [5.607, 9.891, 20.262], [7.378, 1.938, 23.565], [0.298, 5.576, 19.781], [7.377, 8.656, 22.181], [2.127, 0.639, 23.934], [3.877, 1.934, 23.566], [5.325, 6.725, 15.865], [2.105, 9.771, 20.435], [0.899, 6.92, 15.855], [5.664, 6.631, 12.485], [7.774, 8.598, 19.354], [3.516, 7.559, 15.617], [6.267, 2.008, 19.026], [2.708, 9.413, 14.117], [9.923, 8.416, 15.278], [10.452, 4.933, 17.81], [0.924, 2.992, 19.284], [2.652, 8.622, 17.975], [0.103, 7.449, 19.338], [7.797, 3.705, 17.577], [2.324, 7.239, 16.896], [7.04, 9.751, 16.294], [4.421, 2.758, 15.88], [5.608, 4.032, 12.382], [4.605, 5.192, 14.734], [0.72, 5.572, 14.726], [8.238, 5.508, 13.589], [3.057, 10.338, 15.622], [3.556, 3.742, 14.664], [3.947, 8.502, 13.011], [8.5, 9.738, 15.072], [0.95, 8.911, 14.132], [7.529, 3.809, 19.378], [4.579, 7.318, 19.732], [6.076, 8.276, 14.569]]}, "structure_after_r2SCAN": {"cell_angstrom": [10.5, 10.5, 29.0], "elements": "O O O O O O Si O O O O Si O Si O O O O O O Si Si O O O Si O O Si Si O O Si O O O Si Si O O O Si O Si O Si O O O O O Si Si Si O O Si Si O Si O Si O Si O O O Si O O O Si O Hf Hf O O Hf O Hf Hf O O Hf O O Hf O O O O O Hf Hf Hf O O O O O O Hf O Hf O O O Hf O Hf O Hf Hf Hf O O Hf O O O O O O Hf O O O O O O O O Hf O O O Hf Hf O O Hf Hf O O O O O O Nb Nb O O O O O Al Nb O O O Al Nb O Nb O O O Nb O O", "tags": "01110010100100101010101110010100001011001011010001100111001001001101110112221122112222222111111122212222122211122111112121111222112112212122211111111111111111111111111111", "positions_angstrom": [[5.513, 0.102, 5.314], [9.574, 0.543, 9.449], [0.804, 5.871, 12.967], [6.65, 7.162, 9.875], [1.048, 9.253, 6.077], [4.401, 6.578, 8.202], [4.324, 3.759, 9.406], [0.268, 1.223, 5.272], [5.724, 1.339, 12.354], [9.171, 1.807, 7.259], [7.974, 6.078, 5.144], [4.852, 2.665, 12.12], [6.774, 4.021, 6.123], [9.333, 6.546, 7.886], [8.097, 0.584, 11.659], [2.059, 8.61, 8.391], [8.735, 8.8, 10.622], [5.366, 3.629, 8.204], [9.256, 6.572, 9.482], [2.837, 3.448, 8.764], [5.288, 7.597, 9.114], [8.251, 4.642, 5.923], [4.626, 5.155, 10.248], [8.162, 6.438, 11.847], [9.406, 5.043, 15.042], [6.03, 10.327, 8.328], [4.247, 4.987, 6.16], [6.257, 0.237, 9.866], [10.263, 1.562, 8.411], [2.549, 8.411, 9.943], [8.074, 7.434, 7.331], [4.642, 2.486, 5.905], [9.298, 1.867, 5.639], [9.106, 3.44, 5.201], [0.102, -0.017, 11.732], [2.879, 0.58, 5.813], [6.541, 0.249, 11.466], [1.739, 5.856, 11.672], [4.71, 0.629, 7.787], [7.489, 8.835, 5.218], [2.357, 0.373, 12.928], [4.408, 0.924, 6.197], [1.776, 7.222, 10.767], [1.631, 0.465, 11.491], [7.22, 0.104, 7.274], [4.761, 5.468, 11.844], [5.75, 8.758, 8.091], [9.016, 5.047, 7.312], [2.831, 7.26, 6.257], [1.76, 1.941, 10.832], [2.322, 9.88, 10.532], [1.318, 0.357, 6.193], [1.547, 7.996, 6.983], [1.586, 3.235, 9.852], [3.22, 5.558, 12.331], [1.426, 4.593, 10.705], [7.268, 7.373, 5.898], [4.265, 6.544, 6.58], [6.207, 9.277, 12.042], [5.257, 3.793, 6.592], [1.049, 0.831, 7.73], [5.377, 8.291, 12.99], [5.643, 7.14, 5.938], [7.098, 10.354, 5.662], [4.514, 2.623, 10.545], [4.153, 8.134, 10.139], [0.276, 7.023, 7.266], [9.268, 10.317, 10.853], [1.999, 2.143, 16.92], [0.222, 2.97, 9.04], [8.124, 0.929, 5.0], [8.175, 7.27, 10.487], [8.921, 10.391, 20.252], [0.032, 2.166, 23.484], [0.032, 7.42, 23.483], [5.285, 3.319, 23.906], [3.557, 2.746, 13.103], [1.534, 3.936, 17.633], [8.786, 8.57, 23.907], [8.783, 10.006, 22.379], [9.368, 9.204, 18.458], [7.569, 6.015, 18.649], [1.777, 8.568, 23.909], [7.032, 7.422, 23.488], [7.032, 0.916, 21.898], [3.531, 0.916, 21.896], [1.782, 4.755, 22.386], [5.283, 8.57, 23.915], [8.783, 6.128, 23.856], [5.536, 4.792, 20.034], [6.942, 5.902, 15.304], [9.124, 7.292, 14.042], [1.683, 0.189, 17.34], [8.497, 5.669, 16.788], [3.414, 9.402, 19.659], [5.549, 0.755, 16.247], [7.036, 3.642, 22.091], [3.532, 6.168, 21.901], [0.035, 6.159, 21.903], [3.473, 0.524, 18.391], [0.034, 3.633, 22.094], [3.532, 7.418, 23.487], [5.279, 0.878, 23.853], [1.781, 10.003, 22.378], [0.019, 0.54, 18.478], [0.032, 8.883, 22.084], [1.785, 6.126, 23.857], [5.284, 4.759, 22.382], [8.68, 7.798, 16.8], [10.154, 1.679, 20.025], [8.258, 2.303, 19.773], [5.282, 10.007, 22.384], [8.786, 4.757, 22.385], [6.193, 7.403, 18.925], [3.445, 3.695, 18.465], [8.812, 4.704, 20.273], [4.382, 2.092, 17.626], [7.718, 10.587, 17.664], [1.78, 3.315, 23.914], [8.154, 3.968, 13.057], [3.533, 3.641, 22.097], [5.009, 6.104, 17.641], [1.816, 5.246, 20.206], [3.671, 5.562, 19.359], [2.339, 5.943, 17.77], [8.781, 0.876, 23.851], [3.533, 8.89, 22.098], [0.032, 0.909, 21.9], [5.889, 8.457, 17.152], [1.663, 4.427, 15.342], [7.031, 6.169, 21.903], [0.116, 9.481, 16.684], [7.014, 0.512, 19.687], [8.783, 3.318, 23.911], [5.28, 6.128, 23.856], [5.299, 10.091, 20.214], [7.033, 2.172, 23.48], [-0.054, 5.812, 19.724], [7.031, 8.89, 22.097], [1.781, 0.873, 23.85], [3.531, 2.168, 23.482], [5.112, 6.901, 15.837], [1.745, 10.01, 20.339], [0.652, 7.03, 15.803], [5.587, 6.725, 12.478], [7.477, 8.801, 19.275], [3.252, 7.788, 15.55], [5.936, 2.206, 18.887], [2.548, 9.412, 14.16], [9.692, 8.582, 15.179], [10.226, 5.139, 17.761], [0.63, 3.143, 19.199], [2.373, 8.76, 17.959], [-0.223, 7.672, 19.249], [7.599, 3.882, 17.494], [2.053, 7.414, 16.838], [6.752, 9.927, 16.192], [4.331, 3.097, 15.849], [5.517, 4.142, 12.439], [4.309, 5.463, 14.66], [0.51, 5.684, 14.673], [8.005, 5.578, 13.582], [2.744, 10.467, 15.611], [3.374, 3.931, 14.597], [3.797, 8.57, 12.951], [8.27, 9.891, 15.009], [0.771, 8.982, 14.058], [7.225, 3.982, 19.27], [4.309, 7.517, 19.689], [5.87, 8.445, 14.54]]}, "run_times": ["melt and quench of 2 cells with the learned potential PET-MAD, 64 runs (170 atoms): 2,141 to 6,332 s each on 4 vCPUs (AMD EPYC, Intel Xeon).", "r²SCAN relaxation, 128 runs (170 atoms): 119 to 1,205 s each on 16 vCPUs (AMD EPYC, Intel Xeon).", "HSE06 single point, 4 runs (170 atoms): 407 to 812 s each on 16 vCPUs (AMD EPYC)."]}